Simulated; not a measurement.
{"formula": "YPS", "space_group": "Pnma", "property": "point defect", "of": {"defect": "Br on S's site", "site": ["S", "4c", 0.4867, 0.25, 0.6888]}, "method": {"name": "DD-RSH-CAM supercell at one k-point, with the atoms held where r²SCAN left them after a search in PBEsol, and corrected for its size", "program": "VASP 6.6.1, with our DFT code for the band gap and the permittivities, and pydefect 0.10.1 for the correction", "known_error": "Seventeen donors' levels were 0.19 eV from measured ones on average, but the six deeper than 0.1 eV were 0.4 off and the worst 1.7."}, "notes": ["Those differ slightly, which adds to the error of any difference between the runs, and can by itself fail a check.", "Only the nearest neighbours are listed, so longer bonds may be left out.", "A shallow level's depth isn't the hybrid's own, since the model takes its mass and permittivity from the study in r²SCAN."], "caution": "Some of these results are doubtful; see the notes after them.", "values": {"host_band_gap_eV": 0.87, "stable_charges": [1, 0], "transition_levels": [{"charges": "+1/0", "above_valence_band_eV": 0.85, "below_conduction_band_eV": 0.01, "kind": "shallow donor"}]}, "structure": {"cell": {"a": 5.378, "b": 5.335, "c": 16.744}, "sites": [["Y", "4c", 0.0124, 0.25, 0.147], ["Y", "4c", 0.4855, 0.25, 0.8619], ["P", "8d", 0.2043, 0.5386, 0.9972], ["S", "4c", 0.0089, 0.25, 0.3162], ["S", "4c", 0.4867, 0.25, 0.6888]], "relaxed_in": "r²SCAN", "starting_structure": "a calculated one from the Materials Project"}, "ground_state": {"method": "r²SCAN", "program": "our DFT code", "energy_above_hull_meV_per_atom": 0, "magnetic_order": "none"}, "notes_on_the_results": {"notes": ["Charges from +1 to −1 were calculated, in a supercell of 96 atoms whose images lie 10.8 Å apart. There, at one mean-value k-point, away from Γ, VASP relaxed twelve defect structures with PBEsol, and then, with r²SCAN, the best at each charge that the defect held. A relaxation stops, often at its first step in the second functional, once it is predicted to gain under 4 meV more in the first or 8 meV in the second, and that gain is counted. One that runs out of steps may have up to 50 meV left. The size correction (after Kumagai and Oba) uses a static permittivity of 15.5 to 19.5 by axis, from our DFT code's perturbation theory with r²SCAN. That functional gives this crystal a direct gap of only 0.55 eV, so the permittivity is a rough one, from a coarse k-mesh that avoids the points of high symmetry. Of two sites it is on the one that is lowest at a charge of +1, by 0.11 eV in PBEsol. Its other charges were started only there, and on another site its levels may differ.", "VASP then ran DD-RSH-CAM on two of the defect's structures and on the perfect cell, with the atoms held. Those are the states that were stable in r²SCAN or might become so, and the hybrid hasn't tested any other charge. The valence-band top is the perfect cell's highest level, moved by r²SCAN's step from its k-point to the true top, and the gap of 0.9 eV is DD-RSH-CAM's by our DFT code. DD-RSH-CAM's share of exact exchange falls from 100% at short range to 9% at long range, which is the inverse of the crystal's electronic permittivity, and is half way between at 0.4 Å.", "As the Fermi level rises through the gap, the defect's charge goes from +1 to 0. (+1/0) is shallow: no deeper state of its electron was found, and a hydrogen-like model with a calculated band mass of 0.34 free-electron masses binds it by roughly 0.015 eV. No negative state was found to be stable in the gap.", "Counting from the valence-band top, the study from r²SCAN's energies, in HSE06's gap of 0.9 eV, has (+1/0) shallow, about 0.015 eV from the conduction-band bottom by a hydrogen-like model.", "At a charge of +1, it has 5 Y at 2.89 to 3.04 Å and 4 S at 3.34 to 3.37 Å, where S had 5 Y at 2.76 to 2.90 Å and 4 S at 3.38 to 3.42 Å.", "In DD-RSH-CAM some of the charge is in a band at a charge of 0, so that state is left out.", "At a charge of −1 the extra electrons spread widely from each of the search's usual starting structures that settled in PBEsol, whose conduction band lies too low. So four distorted starting structures were relaxed again at a k-point where that band lies 0.31 eV higher. The lowest structure that kept those electrons localised was relaxed in r²SCAN at the usual k-point, and kept them there too.", "These further numbers aren't settled. A state at a charge of 0 isn't counted, since some of the charge is in a band. If it is counted, then by DD-RSH-CAM's own states, at +1 and 0, (+1/0) lies 0.32 eV inside the conduction band. The energy of so spread an electron depends on the cell. At its one k-point, the perfect crystal's lowest empty level lies 0.64 eV above the conduction-band bottom, and the electron gains up to 0.14 eV by exchange with itself.", "The remaining notes are on the crystal's structure and ground state.", "At its size, the gap in r²SCAN is typically 20 to 40% too narrow, by our tests, and can be under half the real one."]}, "run_times": {"this_property": ["Our DFT code, r²SCAN DFPT permittivity and Born charges with their ground state (24 atoms, 100 k-points, 243-point k-mesh for the density and further k-points of its own for the field's response): 5.3 min on 16 vCPUs (AMD EPYC).", "Our DFT code, RPA@r²SCAN dielectric matrix at one q-point with its ground state (24 atoms, 2 k-points, 2,004 empty bands, 150 eV screening cutoff): 63 s on 16 vCPUs (AMD EPYC).", "Our DFT code, DD-RSH-CAM single point (24 atoms, 36 k-points): 2.5 min on 32 vCPUs (AMD EPYC).", "Our DFT code, DD-RSH-CAM's screened stand-in single point with band energies (24 atoms, 36 k-points, bands at 3 k-points): 3.7 min on 32 vCPUs (Intel Xeon).", "Our DFT code, r²SCAN single point (24 atoms, 18 k-points): 8 s on 4 vCPUs (AMD EPYC 9R45).", "Our DFT code, HSE06 single point with band energies (24 atoms, 36 k-points, bands at 3 k-points): 4.9 min on 32 vCPUs (Intel Xeon).", "Our DFT code, r²SCAN single point with band energies (24 atoms, 36 k-points, bands at 4 k-points): 21 s on 4 vCPUs (Intel Xeon).", "Our DFT code, r²SCAN DFPT permittivity and Born charges with their ground state (24 atoms, 18 k-points): 3.3 min on 16 vCPUs (Intel Xeon).", "Our DFT code, r²SCAN DFPT Γ-point phonons with their ground state (24 atoms, 18 k-points): 28 min on 16 vCPUs (Intel Xeon).", "pydefect, finite-size charge corrections, 19 runs: 2 to 4 s each on 4 vCPUs (AMD EPYC), summing to 51 s.", "Its runs, timed or not, include those on the perfect crystal, and the semilocal search for the defect's structures."]}}